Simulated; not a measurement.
{"formula": "BaSb2Xe5F22", "space_group": "Fmmm", "property": "surface energy and band edges", "of": {"face": "(0 1 0)", "terminations": ["F, with 4 F at 0.67 Å beneath it as cut", "2 F, with 2 F at 0.86 Å beneath it as cut"]}, "method": {"name": "r²SCAN on a slab, with HSE06 for the band edges that are marked so", "program": "dft", "known_error": "In our tests on ten faces, ionisation energies were on average 0.4 eV off in HSE06 and 0.8 in r²SCAN, and up to 1.1 and 1.7 too low (MgO), and seven faces' affinities 0.3 and 0.4 eV off on average, and up to 0.9 and 1.2; the surface energy is untested."}, "notes": ["The band edges are the crystal's own, and leave out the face's states in the gap, which either side may hold.", "The cut isn't flat, but goes round some atoms.", "The cut breaks 4.8 Ba–F (2.77 to 2.97 Å) bonds per nm², for the two new faces together.", "The slab's two sides differ, so its energy and stress are their means, and any pair of numbers is in the order of the terminations.", "The slab is bare and stoichiometric. A learned potential (PET-OMat) chose its cut and starting positions, from which r²SCAN relaxed it, with its middle held. A reconstruction may have been missed.", "The values leave out spin–orbit coupling.", "The remaining notes are on the crystal's structure and ground state.", "The gap of a halide in r²SCAN is typically 25 to 35% too narrow, by our tests."], "values": {"mean_surface_energy_J_per_m2": 0.16, "ionisation_energy_eV": [9.71, 8.54], "electron_affinity_eV": [6.29, 5.12], "ionisation_energy_hse06_eV": [10.59, 9.42], "electron_affinity_hse06_eV": [5.89, 4.71], "filled_surface_states_above_valence_top_eV": 0.81, "mean_tensile_surface_stress_averaged_over_directions_N_per_m": 0.1, "outer_atoms_move_out_from_slab_middle_A": [{"F": 0.21}, {"F": -0.03}]}, "structure": {"cell": {"a": 12.271, "b": 13.779, "c": 13.706}, "sites": [["Ba", "4a", 0, 0, 0], ["Sb", "8d", 0.25, 0, 0.25], ["Xe", "4b", 0, 0, 0.5], ["Xe", "8c", 0, 0.25, 0.25], ["Xe", "8e", 0.25, 0.25, 0], ["F", "8h", 0, 0.3544, 0], ["F", "16m", 0, 0.1787, 0.1215], ["F", "16n", 0.1227, 0, 0.1704], ["F", "16o", 0.1838, 0.1162, 0], ["F", "32p", 0.1857, 0.0971, 0.3284]], "relaxed_in": "r²SCAN", "starting_structure": "a measured one from the Crystallography Open Database", "slab": {"atoms": 90, "thickness_A": 20.7, "surface_cell": {"a": 9.2, "b": 9.2, "gamma": 96.3}}}, "ground_state": {"method": "r²SCAN", "program": "dft", "energy_above_hull_meV_per_atom": 0, "magnetic_order": "none"}, "run_times": {"this_property": ["The learned potential PET-OMat, first guess at the structure, which DFT may not use (30 atoms): 12 s on 4 vCPUs (AMD EPYC).", "The learned potential PET-OMat, screening and relaxations of candidate slabs, 5 runs (at most 128 atoms): from 5.2 min (1 face) to 21 min (13 faces) on 16 vCPUs, summing to 49 min.", "r²SCAN single point, 19 runs: from 10 s (60 atoms, 4 k-points, cell with vacuum) to 22 min (150 atoms, 24 k-points, cell with vacuum) on 16 vCPUs, summing to 53 min.", "r²SCAN single point, 4 runs (30 atoms, 36 k-points): 45 to 62 s each on 4 vCPUs (Intel Xeon), summing to 3.4 min.", "r²SCAN relaxation in a fixed cell, 2 runs (4 k-points, cell with vacuum): 33 s (60 atoms, 7 steps) and 35 s (90 atoms, 6 steps) on 16 vCPUs (AMD EPYC).", "r²SCAN single point with band energies (90 atoms, 9 k-points, bands at 10 k-points, cell with vacuum): 91 s on 16 vCPUs (Intel Xeon).", "r²SCAN single point with band energies, 2 runs (30 atoms, bands at 1 k-point): 19 s (2×2×2 k-mesh) and 28 s (16 k-points) on 4 vCPUs (Intel Xeon).", "HSE06 single point with band energies (30 atoms, 2×2×2 k-mesh, bands at 2 k-points): 28 s on 16 vCPUs (AMD EPYC).", "HSE06 single point (60 atoms, 4 k-points, cell with vacuum): 45 s on 16 vCPUs (AMD EPYC).", "Together these used 29 vCPU-hours.", "These runs were for 6 cuts of its faces together."]}}